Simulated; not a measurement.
{"formula": "Cd5OS4", "space_group": "I-4m2", "property": "point defect", "of": {"defect": "S on O's site"}, "method": {"name": "HSE06 supercell at one k-point, with the atoms held where r²SCAN left them after a search in PBEsol, and corrected for its size", "program": "VASP 6.6.1, with our DFT code for the band gap and the permittivities, our DFT code for the step to the valence-band top, and pydefect 0.10.1 for the correction", "known_error": "This sort of defect wasn't checked systematically, but donors' levels deeper than 0.1 eV were 0.3 eV from measured ones on average, and anion vacancies' 0.5 eV; it binds localised holes less deeply than our study in r²SCAN, by up to 2 eV in the widest gaps. Any check of this hybrid's levels against measurement, here or in the notes, used r²SCAN's step from the supercell's highest filled level to the valence-band top. None was repeated with the hybrid's own step, which is used here. That step is calculated in our DFT code, and is taken to be the same in VASP."}, "notes": ["Charges from +2 to −2 were calculated, in a supercell of 90 atoms whose images lie 12.3 Å apart. There, at one mean-value k-point, away from Γ, VASP relaxed 16 defect structures with PBEsol, and then, with r²SCAN, the best at each charge that the defect held. A relaxation stops, often at its first step in the second functional, once it is predicted to gain under 4 meV more in the first or 8 meV in the second, and that gain is counted. One that runs out of steps may have up to 50 meV left. The size correction (after Kumagai and Oba) uses a static permittivity of 9.7 to 10.2 by axis.", "An electron that might trap itself beside it wasn't sought. Only the nearest neighbours are listed, so longer bonds may be left out.", "The remaining notes are on the crystal's structure and ground state.", "The gap of an oxide of Zn, Cd, In or tetravalent Sn in r²SCAN is often half the real one."], "structure": {"cell": {"a": 4.093, "c": 27.639}, "sites": [["Cd", "2a", 0, 0, 0], ["Cd", "4e", 0, 0, 0.2165], ["Cd", "4e", 0, 0, 0.3913], ["O", "2c", 0, 0.5, 0.25], ["S", "4f", 0, 0.5, 0.0543], ["S", "4f", 0, 0.5, 0.6627]], "relaxed_in": "r²SCAN", "starting_structure": "a calculated one, made by putting other elements into a structure from the Materials Project or the Crystallography Open Database and relaxing it with the learned potential PET-OMat"}, "values": {"host_band_gap_eV": 1.74, "stable_charges": [0], "transition_levels": []}, "ground_state": {"method": "r²SCAN", "program": "our DFT code", "energy_above_hull_meV_per_atom": 48, "magnetic_order": "none"}, "notes_on_the_results": {"notes": ["VASP then ran HSE06 on two of the defect's structures and on the perfect cell, with the atoms held. Those are the states that were stable in r²SCAN or might become so, and the hybrid hasn't tested any other charge. The valence-band top is the perfect cell's highest level, moved by HSE06's own step from its k-point to the true top, and the gap of 1.7 eV is HSE06's by our DFT code. The step from the perfect cell's highest filled level to the valence-band top is 0.10 eV, by two HSE06 runs in our DFT code on r²SCAN's structures: the perfect supercell at its one k-point, and the crystal's own cell on a k-mesh. Having only one k-point shifts that level, usually downwards through the exact exchange, and counting the step from it cancels that error.", "The defect is neutral at every Fermi level, with no level found in the gap. No positive state was found to be stable in the gap (though the crossing (+1/0) lies only 0.05 eV inside the valence band). No negative state was found to be stable in the gap.", "Counting from the valence-band top, the study from r²SCAN's energies, in the same gap, has (+1/0) at 0.15 eV. That study's energy at a charge of +1 isn't plain r²SCAN's, whose self-interaction tends to spread a carrier. The trapped hole's energy is taken from its orbital, as calculated in the same structure without that carrier. That study's figures are by VASP.", "At a charge of 0, it has 4 Cd at 2.54 Å, where O had 4 Cd at 2.25 Å."]}, "run_times": {"this_property": ["Our DFT code, r²SCAN single point (10 atoms, 49 k-points): 9 s on 4 vCPUs (AMD EPYC).", "Our DFT code, HSE06 single point with band energies (10 atoms, 81 k-points, bands at 1 k-point): 65 s on 16 vCPUs (AMD EPYC).", "Our DFT code, r²SCAN single point with band energies (10 atoms, 147 k-points, bands at 4 k-points): 14 s on 4 vCPUs (AMD EPYC).", "Our DFT code, r²SCAN DFPT Γ-point phonons, permittivity and Born charges with their ground state (10 atoms, 128 k-points, further k-points of its own for the field's response): 92 s on 16 vCPUs (AMD EPYC).", "pydefect, finite-size charge corrections, 16 runs: 2 to 4 s each on 4 vCPUs (AMD EPYC), summing to 48 s.", "Our DFT code, HSE06 single point of the perfect supercell for the step to the valence-band top (90 atoms, 1 k-point): 2.4 min on 16 vCPUs (Intel Xeon).", "Our DFT code, HSE06 single point with band edges for the step to the valence-band top (10 atoms, 72 k-points): 71 s on 16 vCPUs (Intel Xeon).", "Its runs, timed or not, include those on the perfect crystal, and the semilocal search for the defect's structures."]}}